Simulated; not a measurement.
{"property": "capture of carriers at a defect's level", "host": "α-quartz SiO₂", "formula": "SiO2", "space_group": "P3_221", "defect": "Hg on a site of Si", "symbol": "Hg_Si", "level": "(0/-1)", "method": "Every value is calculated by DFT, and not measured, in our plane-wave PAW DFT code. Each is under its method's name: the screened hybrid HSE06; DD-r²SCAN, which is r²SCAN with a share of 1/ε∞ = 0.417 of unscreened exact exchange; the middle-range hybrid HISS; or plain r²SCAN, whose gap is too narrow. The cell has 144 sites, on r²SCAN's lattice, with one mean-value k-point and smooth cutoffs centred on 510 eV (HSE06 and HISS) and 540 eV (DD-r²SCAN and r²SCAN). Each charge's start came from a search of many sites, shapes and spins in r²SCAN and HSE06. HSE06 relaxed those starts. To find two states that a downhill path joins, one charge's structure is then given the other charge and relaxed. Each method relaxed both states at those spins, and followed each along the line through the minima, with closed shells kept unpolarised. Lower electronic states were searched for at both minima's structures, and not at the other points. The points take a looser SCF tolerance than the default, which moved a test's energy by under 0.2 meV. Where the carrier leaves its orbital on the defect, the difference of the two curves is extended as a straight line. Levels have Kumagai and Oba's correction (Phys. Rev. B 89, 195205), and count from that method's own band edges. The ions beyond the cell are added, as a second vibration that a point charge displaces, to the relaxation energies, Huang–Rhys factors, light, barriers and cross-sections. Cross-sections follow Alkauskas, Yan and Van de Walle (Phys. Rev. B 90, 075202), on each method's anharmonic curves. All take HSE06's electron–phonon coupling with the bands within 26 meV of the edge, uncorrected for the cell's charge, and a point charge's Sommerfeld factor at HSE06's harmonic mean mass. That analysis is by our own code. There is no spin–orbit coupling, dispersion term, vibrational entropy or narrowing of the gap by vibrations.", "lab_check": {"result": "This kind missed most of the marks that were set before it was compared with measurements. Only its levels passed. The figures are HSE06's, mostly for Si, Ge and GaN, and no gate oxide or silicon nitride was checked.", "levels": "Passed in HSE06 and DD-r²SCAN, and missed in the other two. 55 of 57 were found, and missed by 0.13 eV on average (10% of the gap), and by up to 0.67. DD-r²SCAN's missed by 0.13, HISS's by 0.18 and r²SCAN's by 0.28. Differences within a host missed by 0.14 eV, which is 90% of their mean size, though those over 0.2 eV had the right sign in 93% of pairs. The only three in oxides (Ga₂O₃ and ZnO) were all about 0.4 eV too shallow (34 to 71% of their depth). HSE06's gaps of GaN and AlN are 8% too narrow, and the other hybrids' 5 to 16% too wide. Oxides' gaps may be further off.", "relaxation_energies": "Missed. 20 were too large by 0.17 eV on average (53% of the measured mean), as an offset and not a factor, and the other hybrids' were larger still. In GaN about 0.07 eV of that comes from how the measured ones are defined. Changes within a host were good to 28%, and those over 0.1 eV had the right sign in 96% of pairs. Ten phonon energies were 37% too low, largely as they leave out the ions beyond the cell.", "light": "Missed. All 16 energies were too low, by 0.45 eV on average (17%; DD-r²SCAN's missed by 12% and HISS's by 11%) and by up to 1.3 in ZnO, though changes over 0.2 eV within a host all had the right sign. Ten widths in GaN were within 11% on average, but their order was unreliable.", "cross_sections": "Missed badly. 30 of 44 got a value. The 16 that release under three times their relaxation energy were off by a median factor of 10, and by up to 10⁵. The other 14 were off by a median factor of about 6,000, and by up to 10¹⁰ or more, nearly all too low, as were all 7 at attractive centres.", "barriers": "Missed. The cross-sections' own had a value for only 11, which missed by 0.02 eV on average, or as much as their size. Of the 16 classical barriers on the curves, 8 were under 0.1 eV, and the rest were 0.12 to 2.3 eV. So a high barrier or a small cross-section here doesn't show that the real capture is slow."}, "known_error": "A random sample, of 69 levels of 25 defects, was repeated in HSE06 in a cell about twice as large, at one k-point. In gaps over 2 eV the levels moved by 0.3% of the gap on average, the relaxation energies by 1.5% of their mean and the barriers by 5% of theirs. In narrower gaps those were 1.3%, 7% and 27%, the last mostly in a few cases. Cross-sections typically moved under twofold, but at worst by over 10⁵ (in Ge). By the later, fuller set of those repeats, about one in nine distances between the minima, and one in seven Huang–Rhys factors, moved by 10% or more. Searching 26 crossings in all coordinates changed their barriers by about 20% of their mean, and lowered 5 by over 0.1 eV. In a small cell, VASP's HSE06 repeated 172 sums of the two relaxation energies to 0.3% of their mean in the wider gaps, and to 0.5% in the narrower. In one more it ended in another electronic state, and was 55% higher. A barrier that rests on an extended curve is rough. Searching 47 defects again, with three times the random moves, found a state that was over 0.1 eV lower at 5 of their 154 stable charges (3%), all in oxides.", "definitions": "Q is the mass-weighted distance along the straight line from the higher charge's minimum (x = 0) to the lower's (x = 1). A charge's relaxation energy is its energy at the other's structure above its own minimum. Its phonon energy is from the cell's curvature along Q about that minimum, and its Huang–Rhys factor counts the phonons in its relaxation. A barrier on the curves is the least classical energy at which the two states meet, with the carrier at its band's edge. Tunnelling or a crossing off the line can make a real activation energy far lower, and a repulsive centre's field adds to it. Marcus's is (released − λ)²/4λ, for the mean relaxation energy λ, where the two are within twofold. A capture is inverted if it releases more than the final charge's relaxation energy. Light's energies are vertical ones, between the level and that band's edge. They're given where they lie in the gap and both charges keep the carrier on the defect, and don't show that it glows. A width is at half height, for a Gaussian. It takes one vibration along the line for all those in the cell, and so is narrower than they would give wherever soft and stiff ones both take part. A cross-section is for direct capture by many phonons alone, into one final structure, and is the coefficient over √(3kT/m), with the density-of-states mass. It leaves out capture through excited or hydrogen-like states, other vibrations, Auger capture and light, so a real one can be far larger. The carrier is taken to be in its band, though many oxides trap holes by themselves. A host's atom between the sites, with an empty site beside it, has sometimes just swung aside by about 1 Å, with its bonds whole. A small v is a vacancy.", "notes_with_values_in_HSE06_unless_they_name_another_method": ["Some of these results are doubtful; see the notes after them."], "band_gap_eV": {"HSE06": 7.82, "DD-r²SCAN": 10.58, "HISS": 8.97, "r²SCAN": 6.61}, "level_above_valence_band_eV": {"HSE06": 3.18, "DD-r²SCAN": 4.69, "HISS": 4.03, "r²SCAN": 1.88}, "distance_between_the_minima_u½Å": {"HSE06": 16.0, "DD-r²SCAN": 11.29, "HISS": 17.53, "r²SCAN": 14.97}, "longest_move_of_an_atom_Å": {"HSE06": 1.51, "DD-r²SCAN": 1.31, "HISS": 1.51, "r²SCAN": 1.46}, "part_of_each_relaxation_energy_from_ions_beyond_the_cell_eV": 0.33, "states": [{"charge": 0, "net_spin_μB": 0, "structure_in_HSE06": "One O lies between the sites, with 1 O at 1.45 Å and 1 Si at 1.69 Å. One Hg lies 0.97 Å from a 4-fold site of Si, with 3 O at 1.94 to 2.52 Å. A 2-fold site of O is empty, 1.05 Å from the O and 2.41 Å from the Hg. Those two atoms are 2.52 Å apart.", "relaxation_energy_eV": {"HSE06": 2.06, "DD-r²SCAN": 3.96, "HISS": 2.53, "r²SCAN": 1.2}, "phonon_energy_meV": {"DD-r²SCAN": 57}, "Huang_Rhys_factor": {"DD-r²SCAN": 66.0}}, {"charge": -1, "net_spin_μB": 1, "structure_in_HSE06": "One Hg lies on a 4-fold site of Si, with 4 O at 2.01 to 2.15 Å.", "relaxation_energy_eV": {"HSE06": 4.76, "DD-r²SCAN": 5.35, "HISS": 5.11, "r²SCAN": 4.61}, "phonon_energy_meV": {"DD-r²SCAN": 17}, "Huang_Rhys_factor": {"DD-r²SCAN": 300.0}}], "electron_capture": {"reaction": "Hg_Si(0) + e⁻ → Hg_Si(-1)", "centre": "neutral", "energy_released_eV": {"HSE06": 4.64, "DD-r²SCAN": 5.89, "HISS": 4.95, "r²SCAN": 4.73}, "barrier_rests_on_an_extended_curve_in": "DD-r²SCAN", "barrier_on_the_curves_eV": {"DD-r²SCAN": 0.02}, "Marcus's_barrier_eV": {"DD-r²SCAN": 0.08}, "emitted_light_eV": {"DD-r²SCAN": 0.54, "r²SCAN": 0.12}, "absorbed_light_that_frees_the_carrier_eV": {"HSE06": 6.71, "DD-r²SCAN": 9.86, "HISS": 7.48, "r²SCAN": 5.93}}, "hole_capture": {"reaction": "Hg_Si(-1) + h⁺ → Hg_Si(0)", "centre": "attractive", "energy_released_eV": {"HSE06": 3.18, "DD-r²SCAN": 4.69, "HISS": 4.03, "r²SCAN": 1.88}, "barrier_on_the_curves_eV": {"DD-r²SCAN": "not found, as the level stops moving"}, "Marcus's_barrier_eV": {"DD-r²SCAN": 0.0}, "emitted_light_eV": {"HSE06": 1.12, "DD-r²SCAN": 0.72, "HISS": 1.49, "r²SCAN": 0.68}, "absorbed_light_that_frees_the_carrier_eV": {"DD-r²SCAN": 10.04, "r²SCAN": 6.49}}, "agreement_between_methods": {"the_level_lies": {"in the gap's lower half": "HSE06, DD-r²SCAN, HISS and r²SCAN"}, "the_electron's_capture_is": {"not inverted": "HSE06 and HISS", "inverted": "DD-r²SCAN and r²SCAN"}, "the_hole's_capture_is": {"inverted": "HSE06, DD-r²SCAN, HISS and r²SCAN"}}, "atoms_in_HSE06": {"orbital_that_takes_the_carrier": "By Löwdin's projections at x = 0.1 and one k-point, which can make like atoms differ, it has 44% on O1 (mostly p) and 42% on O2 (mostly p), and 0% on the half of the atoms that is furthest from the defect.", "bonds_and_near_distances_that_change_most_Å_from_0_to_-1": ["O1–O2 1.450 → 3.625", "O2–Hg1 2.688 → 2.149", "O1–Hg1 2.517 → 2.146", "Si2–O2 1.702 → 1.578", "Si1–O1 1.686 → 1.591", "O3–Hg1 1.942 → 2.011"], "columns": "atom | place at x = 0, in Å from the defect's middle | move to x = 1, in Å | moments at x = 0 and 1, in μB | Bader charges likewise", "nearest_atoms": ["O1 | 0.69 -0.73 0.04 | -1.13 -0.02 -0.99 | 0.00 0.23 | -0.82 -1.34", "Hg1 | -0.67 1.29 0.68 | 0.39 -0.47 -0.19 | 0.00 0.27 | 1.08 1.33", "O2 | 1.76 0.16 0.44 | -0.03 1.09 0.71 | 0.00 0.17 | -0.85 -1.40", "Si1 | 1.20 -1.73 -1.22 | -0.43 0.02 -0.12 | 0.00 0.02 | 3.33 3.33", "O3 | -0.27 2.39 -0.87 | 0.07 0.03 0.14 | 0.00 0.12 | -1.35 -1.34", "O4 | -1.11 0.02 2.12 | 0.02 -0.31 -0.15 | 0.00 0.10 | -1.37 -1.35", "O5 | 2.30 -2.62 -0.50 | -0.57 0.38 0.37 | 0.00 0.00 | -1.67 -1.67", "Si2 | 2.47 0.06 1.99 | 0.00 0.38 0.30 | 0.00 0.01 | 3.32 3.32"]}, "host_crystal": {"primitive_cell_Å": ["4.9192 0.0000 0.0000", "-2.4596 4.2602 0.0000", "0.0000 0.0000 5.4160"], "supercell_matrix": [[-2, 1, 0], [-2, -3, 0], [2, 1, 2]], "nearest_image_Å": 13, "means_over_directions_in_r²SCAN": {"optical_permittivity": 2.4, "static_permittivity": 4.5, "mean_longitudinal_optical_phonon_meV": 124}, "masses_of_one_band_and_valley_in_HSE06": {"electron": {"density_of_states": 0.49, "harmonic_mean": 0.49}, "hole": {"density_of_states": 4.2, "harmonic_mean": 3.0}}}, "notes_on_the_results": {"notes_with_values_in_HSE06_unless_they_name_another_method": ["At the other charge's structure Hg_Si(0) has a lower electronic state than the one whose values are given: by 0.42 eV in HSE06 (net spin 0 μB), 2.56 eV in DD-r²SCAN (net spin 2 μB), 0.45 eV in HISS (net spin 0 μB) and 0.25 eV in r²SCAN (net spin 0 μB).", "This Hg_Si(-1) lies 0.12 eV above the lowest that was found at that charge, and so is metastable. The level between the two charges' lowest states is at 3.06 eV from the valence band's edge.", "In HSE06, HISS and r²SCAN the two states didn't keep one localised orbital and their own minima along the line, so there are no curves.", "In DD-r²SCAN an atom ended over 0.25 Å from its start, so the values are for another structure than HSE06's.", "In DD-r²SCAN the level stops moving along the line before it reaches the valence band. An excited state, which an extended curve may follow, or other motions could still take it there, so this doesn't show that holes are captured slowly.", "In DD-r²SCAN the carrier changes its orbital on the defect between the minima. The curves keep to one orbital, so barriers beyond that change are less sure.", "In DD-r²SCAN an atom moves by over 0.6 Å, so one straight vibration describes the change only roughly.", "A level that involves a strongly relaxed state can depend on the cell. "]}, "run_times": ["HSE06 relaxation and search for lower electronic states in our DFT code (144 atoms): 19 s on one H100.", "HSE06 relaxation and search for lower electronic states in our DFT code, 3 runs (144 atoms): 18 to 41 s each on one H200.", "HSE06 in our DFT code: both charges' relaxations, the points of both curves, and the searches for lower electronic states (144 atoms): 241 s on one H200.", "HSE06 relaxation of the perfect supercell, and band edges in the primitive cell, in our DFT code (144 atoms): 15 s on one H200.", "HSE06 electron–phonon couplings with the band edges in our DFT code (144 atoms): 106 s on one H200.", "DD-r²SCAN in our DFT code: both charges' relaxations, the points of both curves, and the searches for lower electronic states (144 atoms): 345 s on one H200.", "DD-r²SCAN relaxation of the perfect supercell, and band edges in the primitive cell, in our DFT code (144 atoms): 14 s on one H200.", "HISS in our DFT code: both charges' relaxations, the points of both curves, and the searches for lower electronic states (144 atoms): 305 s on one H200.", "HISS relaxation of the perfect supercell, and band edges in the primitive cell, in our DFT code (144 atoms): 24 s on one H200.", "r²SCAN in our DFT code: both charges' relaxations, the points of both curves, and the searches for lower electronic states (144 atoms): 789 s on 32 vCPUs (AMD EPYC).", "r²SCAN relaxation of the perfect supercell, and band edges in the primitive cell, in our DFT code (144 atoms): 10 s on 32 vCPUs (AMD EPYC)."]}